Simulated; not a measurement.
{"formula": "C15H11Cl2NO4", "space_group": "P-1", "property": "orbital make-up of the electronic states", "method": {"name": "r²SCAN+rVV10, with Löwdin's projections of the states", "program": "our DFT code", "known_error": "In our tests on 61 crystals, our DFT code and VASP agreed within 0.05 eV on a centre and 1 point on a share nine times in ten, but another choice of orbitals often changes a share by 10 to 60% of itself, and typically moves a centre by 0.1 eV, or by 0.3 for an early metal's d and 0.7 for a metal's p."}, "notes": ["Our DFT code projects the states on free atoms' orbitals, made orthogonal by Löwdin's method, and our own script averages over energy, so counts and shares are approximate.", "A shell's centre is the mean energy of the middle 80% of its filled states, over all its element's atoms, and its marks are the means around their 10% and 90% points. Its count includes its share of the bonds, so a formally empty shell has one too.", "What a shell has below the lowest energy that is counted, as in the 2s bands of N, O and F, is left out, so its count can be short.", "Energies are from the valence-band top, and states are counted down to −12 eV. A shell may have gaps between its marks, so its centre is a mean and needn't be a level. Weight in a distant band can pull a mark far out, and the centre too.", "The shares of the highest filled and the lowest empty state are means over any states that are degenerate with them. Those within 0.3 eV can differ, since a flatter band nearby can outweigh that state.", "The rest of the states lies in shells that aren't named, such as most elements' outer s, or in no orbital, as between the atoms."], "caution": "The crystal's structure or ground state is in some doubt; see the notes after the results.", "structure": {"cell": {"a": 7.2, "b": 8.56, "c": 11.932, "alpha": 77.4, "beta": 82.74, "gamma": 83.31}, "sites": [["C", "2i", 0.0355, 0.275, 0.1528], ["C", "2i", 0.0415, 0.5674, 0.8553], ["C", "2i", 0.0831, 0.8398, 0.8514], ["C", "2i", 0.2012, 0.5563, 0.5681], ["C", "2i", 0.222, 0.7176, 0.5603], ["C", "2i", 0.2305, 0.5233, 0.8679], ["C", "2i", 0.2638, 0.4891, 0.4724], ["C", "2i", 0.2738, 0.8014, 0.865], ["C", "2i", 0.3039, 0.8087, 0.4587], ["C", "2i", 0.3446, 0.6412, 0.8728], ["C", "2i", 0.3452, 0.5767, 0.3705], ["C", "2i", 0.3651, 0.7389, 0.3633], ["C", "2i", 0.3987, 0.9286, 0.872], ["C", "2i", 0.4503, 0.8299, 0.2511], ["C", "2i", 0.4719, 0.0139, 0.7514], ["H", "2i", 0.1376, 0.483, 0.6459], ["H", "2i", 0.1839, 0.242, 0.1592], ["H", "2i", 0.1731, 0.7725, 0.6337], ["H", "2i", 0.2869, 0.3991, 0.8753], ["H", "2i", 0.3163, 0.9352, 0.4538], ["H", "2i", 0.3145, 0.0163, 0.9166], ["H", "2i", 0.3602, 0.0414, 0.6937], ["H", "2i", 0.3937, 0.5209, 0.2978], ["H", "2i", 0.421, 0.067, 0.2861], ["H", "2i", 0.4919, 0.6086, 0.8853], ["H", "2i", 0.4826, 0.1625, 0.9869], ["O", "2i", 0.1821, 0.2398, 0.5728], ["O", "2i", 0.2879, 0.2639, 0.3923], ["O", "2i", 0.4425, 0.137, 0.0695], ["O", "2i", 0.4607, 0.7711, 0.1656], ["N", "2i", 0.2433, 0.3188, 0.4797], ["Cl", "2i", 0.0123, 0.9618, 0.1622], ["Cl", "2i", 0.1053, 0.5769, 0.1508]], "relaxed_in": "r²SCAN+rVV10", "starting_structure": "a measured one from the Crystallography Open Database"}, "values": {"filled_shells": {"C 2p": {"electrons_per_atom": 2.7, "centre_eV": -4.95, "lower_mark_eV": -9.3, "upper_mark_eV": -1.2}, "H 1s": {"electrons_per_atom": 0.6, "centre_eV": -5.74, "lower_mark_eV": -9.6, "upper_mark_eV": -3.0}, "O 2p": {"electrons_per_atom": 4.5, "centre_eV": -3.77, "lower_mark_eV": -8.4, "upper_mark_eV": -1.0}, "N 2p": {"electrons_per_atom": 1.8, "centre_eV": -8.26, "lower_mark_eV": -8.9, "upper_mark_eV": -6.9}, "Cl 3p": {"electrons_per_atom": 5.1, "centre_eV": -2.86, "lower_mark_eV": -6.1, "upper_mark_eV": -1.0}}, "shares_within_0.3_eV_of_the_valence_band_top_percent": {"C 2p": 66, "Cl 3p": 25, "O 2p": 6, "H 1s": 2, "the rest": 1}, "shares_within_0.3_eV_of_the_conduction_band_bottom_percent": {"O 2p": 41, "C 2p": 31, "N 2p": 25, "the rest": 3}, "shares_of_the_highest_filled_state_percent": {"C 2p": 68, "Cl 3p": 22, "O 2p": 7, "H 1s": 2, "the rest": 1}, "shares_of_the_lowest_empty_state_percent": {"O 2p": 42, "C 2p": 32, "N 2p": 23, "the rest": 3}}, "ground_state": {"method": "r²SCAN+rVV10", "program": "our DFT code", "energy_above_hull_meV_per_atom": 368, "magnetic_order": "none"}, "notes_on_the_results": {"notes": ["The remaining notes are on the crystal's structure and ground state.", "Its volume ends 6% smaller than in the measured structure from which it began. The calculation leaves out thermal and zero-point expansion.", "In our tests on crystals of molecules, so narrow a gap in r²SCAN+rVV10 was typically 25 to 40% narrower than HSE06's, which may itself be too narrow."]}, "run_times": {"this_property": ["Our DFT code, r²SCAN+rVV10 single point with density of states (66 atoms, 36 k-points, 280-point k-mesh for the density of states): 3.3 min on 16 vCPUs (Intel Xeon)."]}}